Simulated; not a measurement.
{"formula": "Zr4Mn4Si7", "space_group": "I4/mmm", "property": "magnetic ground state among collinear orders", "method": {"name": "r²SCAN", "program": "dft", "known_error": "On metals of V to Ni other than oxides and halides in our tests, it told rightly whether a magnet has a net moment or is an antiferromagnet in 82 of 96, made strong magnets' net moments 14% too large on average, and gave moments to 13 of 22 that have no magnetic order. Its competing phases and elements may have used one too. Put on one zero, their energies agreed within 0.13 meV per atom in nine of ten, but about one magnetic run in fifty ended in another state."}, "notes": ["The moments are spins alone, and a site's is that within a sphere whose radius is about 0.4 of its atom's shortest bond.", "A label such as Zr2 counts that element's sites, in the structure's order.", "r²SCAN can give a metal moments that are too large, or that the real one lacks, and can choose the wrong order."], "caution": "Some of these results are doubtful; see the notes after them.", "structure": {"cell": {"a": 13.18, "c": 5.115}, "sites": [["Zr", "8h", 0.362, 0.362, 0], ["Zr", "8i", 0.1965, 0, 0], ["Mn", "16k", 0.148, 0.648, 0.25], ["Si", "4e", 0, 0, 0.2488], ["Si", "8h", 0.2091, 0.2091, 0], ["Si", "8i", 0.4085, 0, 0], ["Si", "8j", 0.2035, 0.5, 0]], "relaxed_in": "r²SCAN", "starting_structure": "a calculated one from the Materials Cloud three-dimensional crystals database, as copied in the data set Massive Atomic Diversity"}, "values": {"magnetic_order": "antiferromagnetic", "kind_of_order_is_decided_in_this_method": true, "net_moment_μB_per_formula_unit": 0.0, "site_moments_μB": {"Zr2": [0.07, -0.07], "Mn": [2.16, -2.16], "Si3": [0.1, -0.1], "Si4": [0.09, -0.09]}, "list_of_orders": [{"order": "the ground state's order (spins opposed in none of the Mn–Mn pairs at 2.56 Å, all at 3.80 Å and none at 3.90 Å)", "energy_meV_per_magnetic_atom": -26}, {"order": "parallel spins", "energy_meV_per_magnetic_atom": 0}, {"order": "spins opposed in none of the Mn–Mn pairs at 2.56 Å, all at 3.80 Å and half at 3.90 Å", "energy_meV_per_magnetic_atom": 22}, {"order": "spins opposed in none of the Mn–Mn pairs at 2.56 Å, half at 3.80 Å and half at 3.90 Å", "energy_meV_per_magnetic_atom": 22}, {"order": "spins opposed in all of the Mn–Mn pairs at 2.56 Å, all at 3.80 Å and all at 3.90 Å", "energy_meV_per_magnetic_atom": 172}]}, "ground_state": {"method": "r²SCAN", "program": "dft", "energy_above_hull_meV_per_atom": 5}, "notes_on_the_results": {"notes": ["By their coarse meshes of k-points, the list's energies can be several meV off.", "Spins are parallel out to 2.56 Å, and opposed in all of the Mn–Mn pairs at 3.80 Å and in none at 3.90 Å. The spins form (100) layers 2.7 to 3.9 Å apart, two up and two down.", "This is the lowest state found from 36 collinear starts. The list's distances and energies, per Mn, are from rougher runs with fewer k-points, on the structure relaxed from parallel spins. With the two compared states relaxed and with the full k-points, this state lies 29 meV per Mn below parallel spins. The list leaves out further states, from +39 up."]}}